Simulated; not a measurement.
{"formula": "Ta2MnFe3", "space_group": "R-3m", "property": "plasma frequency and Fermi velocity", "method": {"name": "r²SCAN", "program": "The DFT code and BoltzTraP2 26.3.1", "known_error": "In our tests on 28 metals, its plasma frequencies missed the measured ones by 13% in the median and were mostly too high, most of all in the magnets Fe and FeSn, at 1.7 and 2.6 times the measured."}, "notes": ["BoltzTraP2 interpolated the bands from 1834 irreducible k-points. The sums over the Fermi surface are at 300 K, without spin–orbit coupling. The plasma frequency is Drude's, unscreened. All electrons are taken to have one mean free path λ, which isn't calculated. Correlations that make electrons heavier are left out.", "These are the figures of the magnetic order that is given, and can change much with that order.", "The remaining notes are on the crystal's structure and ground state.", "r²SCAN puts the magnetic metals Cr, Fe and Co too low in energy beside many of their compounds, so one that has been made can seem unstable, most of all where that element is among its competing phases.", "r²SCAN can give a metal moments that are too large, or that the real one lacks, and can choose the wrong order."], "values": {"plasma_frequency_eV": 3.53, "rms_fermi_velocity_1e5_m_per_s": 2.97, "resistivity_times_mean_free_path_1e-16_ohm_m2": 12.5, "lowest_plasma_frequency_eV": 3.49, "highest_plasma_frequency_eV": 3.55, "resistivity_times_mean_free_path_along_best_axis_1e-16_ohm_m2": 12.4, "resistivity_times_mean_free_path_along_worst_axis_1e-16_ohm_m2": 12.6, "spin_polarisation_of_current_percent": -24}, "structure": {"cell": {"a": 4.825, "c": 11.995}, "sites": [["Ta", "6c", 0, 0, 0.3754], ["Mn", "3a", 0, 0, 0], ["Fe", "9d", 0.5, 0, 0.5]], "relaxed_in": "r²SCAN", "starting_structure": "a calculated one from the Alexandria database"}, "ground_state": {"method": "r²SCAN", "program": "dft", "energy_above_hull_meV_per_atom": 18, "magnetic_order": "ferromagnetic"}, "notes_on_the_results": {"notes": ["The plasma frequency is 3.55 eV in the ab plane and 3.49 along c, with a root mean square of 3.53.", "The resistivity times λ is 12.4 × 10⁻¹⁶ Ω m² in the ab plane and 12.6 along c, with a harmonic mean of 12.5.", "The mean plasma frequency is 2.18 eV for the majority spin and 2.78 eV for the minority spin, which add in squares. In these sums the two spins have 0.42 and 0.31 states per eV and atom, with root-mean-square velocities of 2.41 and 3.59 × 10⁵ m/s. With one relaxation time, the current's spin polarisation is 24%, in favour of the minority spin."]}, "run_times": {"this_property": ["r²SCAN single point with band energies, 9 runs (6 atoms, 10×10×10 k-mesh, spin-polarised): from 10 s to 18 s (both of those: bands at 320 k-points) on 16 vCPUs (AMD EPYC), summing to 2.1 min.", "BoltzTraP2, band interpolation and Boltzmann transport, 4 runs (6 atoms, 10 bands): from 6 s (288 irreducible k-points) to 29 s (1,834 irreducible k-points) on 4 vCPUs (AMD EPYC), summing to 51 s.", "Together these used 36 vCPU-minutes."]}}